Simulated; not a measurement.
{"formula": "AgP15", "space_group": "P-1", "property": "electric field gradients and quadrupole couplings", "method": {"name": "r²SCAN+rVV10", "program": "dft", "known_error": "In our tests on 74 crystals, 83 quadrupole couplings of various elements lay typically 10% from the measured ones, and within 25% four times in five, though small ones can be far off."}, "notes": ["The gradients are for atoms at rest. Vzz is the tensor's principal value of largest size. A site's number counts its element's sites in the structure's order.", "The remaining notes are on the crystal's structure and ground state.", "The gap in r²SCAN+rVV10 is typically 20 to 30% too narrow, by our tests."], "caution": "Some of these results are doubtful; see the notes after them.", "structure": {"cell": {"a": 6.986, "b": 8.995, "c": 11.19, "alpha": 100.17, "beta": 99.12, "gamma": 106.04}, "sites": [["Ag", "2i", 0.1678, 0.2754, 0.5006], ["P", "2i", 0.0398, 0.8372, 0.3475], ["P", "2i", 0.0568, 0.4525, 0.2275], ["P", "2i", 0.1099, 0.2362, 0.8538], ["P", "2i", 0.1206, 0.6519, 0.6434], ["P", "2i", 0.1682, 0.8271, 0.0722], ["P", "2i", 0.1813, 0.4949, 0.9027], ["P", "2i", 0.1966, 0.0773, 0.1479], ["P", "2i", 0.2446, 0.6856, 0.3464], ["P", "2i", 0.2684, 0.0797, 0.3506], ["P", "2i", 0.2797, 0.8825, 0.7758], ["P", "2i", 0.3667, 0.5488, 0.6286], ["P", "2i", 0.4111, 0.7758, 0.21], ["P", "2i", 0.459, 0.5674, 0.8262], ["P", "2i", 0.449, 0.9979, 0.651], ["P", "2i", 0.4857, 0.177, 0.095]], "relaxed_in": "r²SCAN+rVV10", "starting_structure": "a calculated one from the Materials Project"}, "values": {"sites": {"Ag": {"Vzz_1e21_V_per_m2": -7.42, "asymmetry": 0.55, "Vzz_axis": "at 18° to its shortest bond (to P)"}, "P1": {"Vzz_1e21_V_per_m2": -8.82, "asymmetry": 0.01}, "P2": {"Vzz_1e21_V_per_m2": -9.46, "asymmetry": 0.22}, "P3": {"Vzz_1e21_V_per_m2": -9.48, "asymmetry": 0.37}, "P4": {"Vzz_1e21_V_per_m2": -8.27, "asymmetry": 0.13}, "P5": {"Vzz_1e21_V_per_m2": -8.93, "asymmetry": 0.37}, "P6": {"Vzz_1e21_V_per_m2": -9.27, "asymmetry": 0.36}, "P7": {"Vzz_1e21_V_per_m2": -9.23, "asymmetry": 0.4}, "P8": {"Vzz_1e21_V_per_m2": -9.47, "asymmetry": 0.32}, "P9": {"Vzz_1e21_V_per_m2": -8.72, "asymmetry": 0.09}, "P10": {"Vzz_1e21_V_per_m2": -9.17, "asymmetry": 0.19}, "P11": {"Vzz_1e21_V_per_m2": 9.69, "asymmetry": 0.92}, "P12": {"Vzz_1e21_V_per_m2": -8.88, "asymmetry": 0.22}, "P13": {"Vzz_1e21_V_per_m2": -9.84, "asymmetry": 0.09}, "P14": {"Vzz_1e21_V_per_m2": -9.56, "asymmetry": 0.47}, "P15": {"Vzz_1e21_V_per_m2": -9.34, "asymmetry": 0.36}}}, "ground_state": {"method": "r²SCAN+rVV10", "program": "dft", "energy_above_hull_meV_per_atom": 6, "magnetic_order": "none"}, "notes_on_the_results": {"notes": ["By Löwdin's projections, Ag's d orbitals hold 9.82 electrons, and dxy + dx²−y² − (dxz + dyz)/2 − dz² is +0.03, with z along the axis of Vzz. These counts move charge from anions to cations, so they compare only between sites with like neighbours, and to about 0.03 electron. A positive imbalance makes Vzz more positive, but uneven p orbitals, which aren't counted, often outweigh it.", "Where the asymmetry is near 1, Vzz's sign and axis say little."]}, "run_times": {"this_property": ["r²SCAN+rVV10 single point with electric field gradients (32 atoms, 72 k-points): 21 s on 16 vCPUs (AMD EPYC).", "r²SCAN+rVV10 single point (32 atoms, 72 k-points): 56 s on 16 vCPUs (AMD EPYC).", "Together these used 21 vCPU-minutes."]}}